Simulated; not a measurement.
{"formula": "C8H4O6U", "space_group": "C2/c", "property": "magnetic ground state among collinear orders", "method": {"name": "r²SCAN+rVV10", "program": "dft", "known_error": "On compounds of Ce, Yb and the actinides in our tests, it told rightly whether a magnet has a net moment or is an antiferromagnet in 29 of 41, and gave moments to 30 of 43 that have no magnetic order. Its competing phases and elements may have used any of our builds. Put on one zero, their energies agreed within 0.13 meV per atom in nine of ten, but about one magnetic run in fifty ended in another state."}, "notes": ["The values leave out spin–orbit coupling.", "The gap in r²SCAN+rVV10 is typically 20 to 30% too narrow, by our tests.", "With spin–orbit coupling a gap in r²SCAN+rVV10 is usually too narrow, so it needn't be nearer the real one than the gap without."], "values": {"magnetic_order": "none", "kind_of_order_is_decided_in_this_method": true, "net_moment_μB_per_formula_unit": 0.0}, "structure": {"cell": {"a": 6.108, "b": 8.457, "c": 16.765, "beta": 93.44}, "sites": [["U", "4a", 0, 0, 0], ["H", "4e", 0, 0.2017, 0.25], ["H", "4e", 0, 0.7881, 0.25], ["H", "8f", 0.0951, 0.3587, 0.6292], ["C", "4e", 0, 0.3296, 0.25], ["C", "4e", 0, 0.6598, 0.25], ["C", "8f", 0.0524, 0.4127, 0.182], ["C", "8f", 0.0541, 0.4221, 0.6823], ["C", "8f", 0.1047, 0.3277, 0.1084], ["O", "8f", 0.0651, 0.1814, 0.1031], ["O", "8f", 0.153, 0.1386, 0.5601], ["O", "8f", 0.1881, 0.4056, 0.0531]], "relaxed_in": "r²SCAN+rVV10", "starting_structure": "a measured one from the Crystallography Open Database"}, "ground_state": {"method": "r²SCAN+rVV10", "program": "dft", "energy_above_hull_meV_per_atom": 166}, "notes_on_the_results": {"notes": ["No moments survive from a start with parallel spins."]}}